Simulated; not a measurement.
{"film": "amorphous In–Zn oxide (In:Zn = 1:3)", "defect": "one added H", "method": "Plane-wave PAW DFT in VASP 6.6.1, with the potentials In_d, Ga_d_GW, Zn, O and H, at 450 eV, in a periodic amorphous cell of about 72 metal atoms, made self-consistent at the one k-point (¼, ¼, ¼). Each run begins with a rough one in PBEsol, which in a charged cell gives a BRMIX warning, as it starts from neutral atoms. Every run is a single point at a structure that r²SCAN relaxed in our DFT code, in a cell that a learned potential had quenched. A defect's structure is a minimum from a search about one site. It needn't be the lowest there, nor its charge the stable one. The cell has one defect for about 100 O, and a uniform background cancels any charge. Its O are matched to the perfect film's by the least movement, which also names any vacant site, and a distance from the defect is from the nearest of that site and its H. r²SCAN and LAK are meta-GGAs, and HSE06 is a screened hybrid. A shift is a core electron's binding energy, as XPS sees it, less its element's mean in the perfect cell. An initial-state shift has no hole, and is that of the depth of r²SCAN's 1s level, for the metals too. A shift with the hole comes from the cost in total energy of taking an electron from one atom's O 1s, In 3d, Ga 2p or Zn 2p shell and out of the cell, while the valence electrons relax, without spin, and the atoms and the other core electrons are held. That cost less the 1s level's depth is set against its mean over eight O, or two atoms of that metal, drawn at random from the perfect cell, and the difference is added to the initial-state shift. A defect's cell is aligned with the perfect one on the levels of the half of the atoms that lie furthest from the defect. The atoms described are any hydroxyl's O, the nearest metal to any H on metal and, where electrons are trapped, the nearby metal or pair of metals whose spheres gain most s electrons in r²SCAN. Beside an H, those must also match the metals that hold the electrons in our DFT code. If that leaves no O or no metal, the most changed one is added, which is that within 4 Å whose 1s level the defect moves most, up or down. In, Ga and Zn count as bonded to O within 2.65, 2.35 and 2.5 Å, and to H within 2.45, 2.2 and 2.25, and H to O within 1.3.", "film's_making": "The film is modelled by 7 cubic, periodic and stoichiometric cells of 153 atoms, with no surface and no hydrogen of their own. A learned potential cooled each from a melt, at 30 K/ps from 1,900 to 700 K, at no pressure. Most compositions were cooled more slowly, but those like this one then tend to crystallise. 3 more of this film's cells were dropped for beginning to crystallise. r²SCAN relaxed the cells to zero pressure, though a cube keeps a shear stress of about 1 GPa, and aged them: it put a vacancy (neutral, and +2) or a proton at each O, or a hydride beside each metal atom, relaxed, undid that and relaxed again, and kept any form that was over 0.04 eV lower with no O–O or metal–metal bond. A wider search can still find lower ones. A sputtered or ALD film isn't made so, and its structure may differ.", "known_errors": "An initial-state shift can have the wrong sign beside a defect: in our first 450 or so defects, r²SCAN's hole added 0.4 to 1.0 eV at a hydroxyl, and took 0.3 to 1.0 eV from a metal with trapped electrons, 0.2 ± 0.1 from a hydride's metal and 0.1 ± 0.2 from an O beside a vacancy. Beside a charged defect that was alone, with no free carriers, the shifts would be roughly 0.2 eV higher for each positive charge and lower for each negative one, which can be 100% of them, and that isn't added. The few drawn atoms leave the zero of the shifts with a hole unsure by about 0.04 eV, or 8% of a shift of 0.5 eV. In five defects' cells, a cutoff of 600 eV or four k-points moved r²SCAN's shifts by at most 0.01 eV, or 2% of their mean size. Between gases, such shifts were within about 5% of those of PySCF with all electrons, though each metal had only two or three gases. No larger cell was tried, and no second code has repeated a film.", "lab_check": "Against hydroxyls' measured O 1s shifts in eight crystalline hydroxides and oxyhydroxides, r²SCAN's were 14% (0.16 eV) off on average, mostly too small, which passes our bar of 25%. LAK's and HSE06's were 12% off. In amorphous InGaZnO₄, ZnGa₂O₄ and ZnAl₂O₄, seven separations of O 1s from a metal's line, less the same in that metal's own oxide, were 92% (0.23 eV) off in r²SCAN, which misses that bar, though the sources themselves scatter by 0.1 to 0.3 eV. The shifts of metal–metal bonds in GaSe and InSe had the right sign and were 33% too small, but are too few for a test. No shift at a vacancy or a hydride was checked.", "series": "XPS shifts: added H atoms in amorphous In–Zn oxide (In:Zn = 1:3)", "cell": {"name": "cell 4, site 77", "atoms_with_no_defect": "In18 Zn54 O81", "side_Å": 12.36, "film's_density_g/cm³": 6.03}, "charge": "−1", "hydrogen_is": "H on metal", "atoms_within_4_Å_of_the_defect_or_described_below,_by_their_numbers_in_this_cell,_xyz_in_Å": "H 153: 0.00 0.00 0.00; Zn 71: 0.19 0.79 -1.52; Zn 30: 1.79 -0.01 0.38; O 131: -2.45 0.06 -0.07; Zn 38: 0.51 -2.21 -1.01; O 75: 1.50 1.89 -0.60; Zn 55: -1.76 1.85 0.34; O 74: 1.59 -1.97 0.63; O 120: 1.29 -0.78 -2.23; O 137: -1.40 -2.13 -1.39; O 130: -0.77 1.96 2.08; Zn 65: -2.23 -0.42 -1.98; Zn 20: -1.54 0.21 2.63; O 136: 2.10 0.51 2.23; Zn 40: -2.28 -2.12 0.37; O 86: -1.34 1.41 -2.60; Zn 50: 1.17 2.20 2.18; Zn 24: 1.32 -1.18 2.97; O 152: 3.61 -0.19 -0.49; O 125: -2.45 -1.55 2.29; O 140: -1.14 3.49 -0.53; Zn 33: 0.81 -3.60 1.43; O 77: -0.13 -0.19 3.96; Zn 56: 3.41 1.81 -0.98", "about_this_form": ["This form came from a search for H on metal, which usually isn't the lowest at this charge: in r²SCAN a hydroxyl beside a metal–metal bond is often lower.", "The film doesn't go back once this defect is undone, so its changes include a lasting rearrangement."], "atoms": [{"line": "O 1s of atom 75", "is": "the most changed O within 4 Å", "neighbours_(and_how_many_O_each_metal_has)": "Zn at 1.94 Å (3 O), Zn at 1.95 Å (4 O), In at 2.10 Å (6 O), Zn at 2.16 Å (4 O)", "from_the_defect_Å": 2.48, "in_the_perfect_film": "Zn at 1.88 Å (3 O), Zn at 2.06 Å (4 O), Zn at 2.06 Å (4 O), In at 2.19 Å (6 O)", "moved_from_there_Å": 0.28, "initial-state_shift_in_r²SCAN_eV": -0.45, "of_which_the_change_from_the_perfect_film_eV": -0.63, "shift_with_the_hole_eV": {"r²SCAN": -0.46, "LAK": -0.49, "HSE06": -0.49}}, {"line": "Zn 2p of atom 71", "is": "the nearest metal to an H on metal", "neighbours": "O at 1.94, 1.98 and 2.04 Å; H at 1.72 Å; nearest metal Zn at 2.60 Å", "from_the_defect_Å": 1.72, "in_the_perfect_film": "O at 1.88, 1.91 and 1.99 Å; nearest metal Zn at 2.81 Å", "moved_from_there_Å": 0.4, "initial-state_shift_in_r²SCAN_eV": 0.8, "of_which_the_change_from_the_perfect_film_eV": -0.4, "shift_with_the_hole_eV": {"r²SCAN": 0.29, "LAK": 0.27, "HSE06": 0.28}}], "other_atoms_within_4_Å": {"columns": "the atom (and its neighbours), its distance from the defect in Å, its initial-state shift in r²SCAN, and the change in that from the perfect film, in eV", "rows": ["Zn 30 (4 O and 1 H, was 4 O) 1.83 -0.13 0.12", "O 131 (Zn4) 2.46 -0.43 -0.05", "Zn 38 (4 O) 2.48 0.05 0.08", "Zn 55 (4 O) 2.58 0.03 0.15", "O 74 (Zn5, was Zn4) 2.61 -0.22 0.09", "O 120 (In2Zn2) 2.69 0.17 -0.31", "O 137 (InZn3) 2.91 -0.17 0.03", "O 130 (Zn4) 2.96 -0.12 0.07", "Zn 65 (5 O) 3.01 -0.17 0.05", "Zn 20 (4 O) 3.05 -0.16 0.11", "O 136 (Zn4) 3.10 -0.09 0.20", "Zn 40 (5 O) 3.13 -0.30 0.07", "O 86 (InZn3) 3.25 0.27 -0.17", "Zn 50 (4 O) 3.31 -0.23 0.15", "Zn 24 (5 O) 3.46 -0.04 0.41", "O 152 (In2Zn2) 3.64 -0.19 -0.24", "O 125 (InZn3) 3.69 -0.14 0.08", "O 140 (InZn3) 3.71 0.04 -0.09", "Zn 33 (4 O) 3.96 -0.01 0.07", "O 77 (InZn3) 3.97 0.03 0.07", "Zn 56 (4 O) 3.98 -0.16 -0.26"]}, "initial-state_shifts_in_r²SCAN_of_the_cell's_81_O": {"mean_change_from_the_perfect_film_of_the_12_within_4_Å_eV": -0.08, "greatest_eV": {"here": 0.65, "at_the_same_sites_in_the_perfect_film": 0.7}, "number_over_+0.8_eV": {"here": 0, "at_the_same_sites_in_the_perfect_film": 0}}, "rough_addition_to_the_shifts_beside_the_defect_if_it_were_alone,_with_no_background_or_free_carriers,_as_a_point_charge_in_the_film's_calculated_static_permittivity_eV": -0.2, "mean_seconds_for_one_hole_on_16_vCPUs,_with_the_last_two_starting_from_r²SCAN's_orbitals": {"the start in PBEsol": 181, "r²SCAN": 317, "LAK": 535, "HSE06": 2020}, "run_times": ["r²SCAN ground state, with core levels and field gradients, in VASP, 2 runs (153 to 154 atoms): 417 to 491 s each on 16 vCPUs (AMD EPYC).", "single points with a core hole in r²SCAN, then LAK, then HSE06, in VASP, 2 runs (154 atoms): 2,937 to 3,174 s each on 16 vCPUs (AMD EPYC).", "LAK ground state, with core levels and field gradients, in VASP (154 atoms): 552 s on 16 vCPUs (Intel Xeon).", "HSE06 ground state, with core levels and field gradients, in VASP (154 atoms): 2,884 s on 16 vCPUs (AMD EPYC)."]}